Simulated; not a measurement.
{"formula": "Y12Co6Sn", "space_group": "Im-3", "property": "Bader charges", "method": {"name": "r²SCAN, with Bader's analysis of the density", "program": "our DFT code", "known_error": "In our tests on over 100 crystals, our DFT code's and VASP's mean charges of an element differed by 0.01 e in the median, and by about 0.3 e at most, in perchlorates, where our DFT code's match a calculation with all the electrons."}, "notes": ["A Bader charge is not an oxidation state: in a salt it's usually smaller, and in an alloy it also counts how the atoms share the space.", "Our own script averages the atoms' charges, and gives any maximum of the density on a bond between two like atoms of a non-metal or metalloid to those atoms.", "Electrons between the atoms, as in an electride, count as an atom's unless the density has a maximum there.", "The values leave out spin–orbit coupling.", "The remaining notes are on the crystal's structure and ground state.", "r²SCAN puts the magnetic metals Cr, Fe and Co too low in energy beside many of their compounds, so one that has been made can seem unstable, most of all where that element is among its competing phases.", "r²SCAN can give a metal moments that are too large, or that the real one lacks, and can choose the wrong order."], "structure": {"cell": {"a": 9.727}, "sites": [["Y", "24g", 0, 0.1931, 0.3024], ["Co", "12e", 0.1108, 0, 0.5], ["Sn", "2a", 0, 0, 0]], "relaxed_in": "r²SCAN", "starting_structure": "a calculated one from the Alexandria database"}, "values": {"mean_charges_e": {"Y": 1.25, "Co": -1.87, "Sn": -2.41}, "mean_basin_volumes_Å3": {"Y": 20.0, "Co": 26.3, "Sn": 48.2}, "electrons_outside_the_atoms_per_formula_unit": 1.43}, "ground_state": {"method": "r²SCAN", "program": "our DFT code", "energy_above_hull_meV_per_atom": 13, "magnetic_order": "ferrimagnetic"}, "notes_on_the_results": {"notes": ["The density has maxima away from the nuclei, whose 1.43 electrons per formula unit belong to no atom.", "The basins leave out 3% of the cell, where the density is under 0.001 electrons per bohr³ or belongs to no atom."]}, "run_times": {"this_property": ["Our DFT code, r²SCAN single point with Bader charges (19 atoms, 6×6×6 k-mesh, spin-polarised): 56 s on 16 vCPUs (AMD EPYC)."]}}